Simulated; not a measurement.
{"material": "amorphous SiO₂/largely crystalline HfO₂ with an oxide layer of 75% Al and 25% B", "family": "dipole layers between amorphous silica and largely crystalline hafnia", "design": {"dopant": "Al", "codopant": "B", "share": 25}, "added_cations_1e14_per_cm2": {"Al": 5.44, "B": 1.81}, "method": "Learned potentials made this structure. NEP89 quenched the two films, and PET-MAD relaxed them, and then, with every mass set to 25 u, melted the middle of the stack at 5000 K, held it at 3200 K for 4.5 ps, cooled it to 1400 K in 9 ps and then to 100 K, and relaxed it. r²SCAN at 500 eV (PAW, Γ point, dipole correction) then relaxed it for up to 12 steps, towards 0.12 eV/Å. Atoms tagged 0 stayed where the potentials put them, and those tagged 2 moved as one body. The undoped stacks' and crystalline oxides' values were calculated beforehand in the DFT code, with the same PAW files. A threshold shift is the vacuum step of a blank, which is the same stack with a layer of HfO₂, less this stack's.", "check_against_measurements": "This method missed its check: for six elements, differences between mean shifts were 0.32 V off, where 0.25 was allowed and predicting no change gives 0.44. That supports a large change's direction, and not its size. The other quantities are unchecked. Measured with Al alone, in other stacks: +40 mV for each 10¹⁴/cm² (Suarez-Segovia et al., IEEE Electron Device Letters), and +0.12 V for 0.56 nm of its oxide (Zheng et al., IEEE Transactions on Electron Devices, 2022). No measured shift was compared for B.", "limits": "There is no silicon channel, gate metal or fixed charge, and the layer was put at the interface by hand. The potentials have no explicit long-range electrostatics. PET-MAD's energies favour large dipoles more than r²SCAN's do, so it probably exaggerates differences between layers. The slab's free faces can set its gap. The melt's height is fixed by an assumed volume for each oxide, which the added thickness mostly repeats.", "note": "This is one small glass. Its step scatters from glass to glass by 0.6 to 1.2 V, depending on the layer, so only the mean of many is a prediction. A state's shares are as the DFT code divides it among the atoms, and another division would give other shares.", "zero_of_the_shifts": "The blank only adds HfO₂ to HfO₂, which should shift nothing, yet its vacuum step lies 0.26 ± 0.05 V from that of the stack with no layer, for an unknown cause. So the zero of these shifts is unsure by about that much, and those from the blank were mostly more negative than the measured ones.", "threshold_shift_of_all_cells_V": {"mean": 0.13, "standard_error": 0.077, "cells": 128, "mean_from_the_stack_with_no_layer": 0.394}, "r2SCAN": {"vacuum_step_hafnia_less_silica_eV": -1.908, "slab_gap_eV": 3.935, "highest_filled_state_shares": {"O": 0.94, "Si": 0.0, "Hf": 0.01, "Al": 0.05, "B": 0.0}, "lowest_empty_state_shares": {"O": 0.39, "Si": 0.0, "Hf": 0.61, "Al": 0.0, "B": 0.0}, "threshold_shift_V": 1.134, "largest_force_left_eV_per_angstrom": 0.055, "dopants": {"Al": {"effective_coordination_number": 3.85, "oxygen_bond_angstrom": 1.768, "share_of_its_oxygens_on_Si": 0.18, "share_of_its_oxygens_on_Hf": 0.59}, "B": {"effective_coordination_number": 2.9, "oxygen_bond_angstrom": 1.375, "share_of_its_oxygens_on_Si": 0.17, "share_of_its_oxygens_on_Hf": 0.5}}, "Si_O_Si_bridges": 46, "oxygens_on_one_Si": 4, "O_O_bonds": 0}, "structure_from_the_learned_potentials": {"cell_angstrom": [10.5, 10.5, 28.0], "elements": "O O O O O O Si O O O O Si O Si O O O O O O Si Si O O O Si O O Si Si O O Si O O O Si Si O O O Si O Si O Si O O O O O Si Si Si O O Si Si O Si O Si O Si O O O Si O O O Si O O O Hf O O O Hf Hf Hf O O O Hf Hf O O O O O O O O O O O Hf O O Hf O Hf O Hf O O Hf Hf O O Hf O O Hf Hf Hf O O O O O Hf Hf Hf O O O O O O Hf O O O Hf Hf O O Hf Hf O O O O O Al Al B O Al O O Al O Al O O B O O Al O", "tags": "10001101011011010100010001101011110100110100101110011000110110110010001012112222121121221212222111111221211221212112211222212111121221121112221211111111111111111111", "positions_angstrom": [[0.493, 5.36, 12.306], [0.661, 9.747, 8.007], [6.392, 0.08, 5.742], [7.056, 6.276, 7.632], [8.807, 0.8, 11.507], [6.782, 4.474, 9.772], [3.548, 4.322, 8.254], [1.726, 10.49, 13.119], [1.014, 5.761, 5.384], [1.812, 9.367, 10.611], [6.181, 7.509, 12.291], [2.032, 4.522, 5.683], [3.763, 6.482, 11.698], [6.446, 9.159, 9.749], [0.21, 8.219, 5.889], [8.813, 2.147, 9.324], [8.786, 9.761, 6.732], [3.673, 5.328, 9.476], [6.623, 9.384, 8.156], [3.448, 2.837, 8.901], [7.683, 5.137, 8.562], [4.687, 7.814, 11.639], [4.848, 4.446, 7.284], [6.923, 8.059, 5.806], [3.56, 4.6, 5.031], [10.347, 6.019, 9.307], [5.003, 4.236, 11.601], [0.083, 6.417, 7.795], [1.528, 10.275, 9.317], [8.781, 2.547, 7.756], [7.722, 8.382, 10.409], [2.468, 4.038, 11.47], [2.061, 9.209, 12.23], [3.682, 8.864, 12.385], [0.452, 0.403, 5.628], [10.445, 2.873, 11.465], [10.4, 6.648, 6.185], [6.131, 1.59, 6.309], [0.604, 4.637, 9.71], [6.04, 8.488, 14.934], [1.228, 3.154, 5.234], [0.87, 4.182, 11.258], [7.602, 1.926, 6.868], [0.953, 1.858, 6.195], [0.363, 7.136, 10.338], [5.069, 4.354, 5.678], [8.77, 5.868, 9.51], [5.08, 8.342, 10.129], [6.814, 2.427, 11.424], [2.431, 1.623, 6.804], [10.278, 2.245, 7.249], [9.8, 1.679, 10.555], [7.174, 0.904, 11.688], [3.51, 1.493, 7.996], [5.62, 2.829, 5.357], [5.017, 1.381, 7.463], [7.773, 7.883, 11.969], [6.565, 3.993, 11.348], [8.871, 6.285, 5.699], [3.71, 5.0, 11.072], [0.59, 0.972, 9.892], [7.275, 6.494, 6.04], [7.35, 4.633, 12.635], [0.101, 6.896, 11.934], [2.263, 4.556, 7.295], [8.531, 4.134, 7.624], [6.4, 0.075, 10.535], [10.399, 9.663, 6.561], [6.222, 5.468, 5.285], [3.064, 0.186, 8.806], [1.05, 7.971, 12.68], [7.186, 9.444, 6.621], [9.315, 6.341, 17.273], [4.039, 10.267, 22.957], [5.587, 9.892, 18.501], [9.28, 7.722, 18.799], [9.276, 2.62, 20.955], [7.536, 7.827, 22.911], [7.541, 10.269, 22.96], [5.787, 3.868, 22.539], [5.723, 2.832, 18.794], [7.538, 1.209, 21.434], [7.187, 4.942, 15.052], [9.271, 3.708, 16.921], [4.037, 2.574, 22.906], [0.783, 0.326, 17.371], [4.042, 6.454, 21.433], [9.289, 0.09, 21.146], [0.783, 4.375, 15.433], [4.036, 5.017, 22.965], [0.232, 8.955, 18.139], [2.282, 2.614, 20.954], [0.542, 5.014, 22.969], [9.284, 7.868, 20.954], [5.791, 0.091, 21.142], [7.447, 1.472, 19.292], [5.712, 4.084, 17.044], [5.934, 6.489, 17.288], [2.381, 2.876, 18.899], [7.521, 6.666, 19.303], [0.496, 3.942, 18.866], [5.791, 9.119, 22.532], [5.784, 2.617, 20.951], [4.046, 5.52, 17.488], [7.537, 5.018, 22.969], [9.304, 2.631, 18.795], [4.121, 4.175, 19.052], [0.532, 2.572, 22.91], [9.286, 3.868, 22.544], [5.886, 7.949, 18.698], [5.79, 5.338, 21.149], [4.072, 1.566, 19.296], [7.538, 6.457, 21.439], [4.026, 6.982, 19.137], [4.722, 10.442, 15.347], [2.292, 9.116, 22.532], [0.542, 6.451, 21.437], [7.32, 0.251, 17.589], [2.405, 1.621, 17.404], [2.298, 7.863, 20.947], [7.531, 2.575, 22.912], [4.046, 7.824, 22.905], [9.29, 5.342, 21.157], [2.097, 7.929, 18.793], [4.038, 1.205, 21.432], [0.579, 5.206, 17.33], [0.518, 6.643, 19.324], [4.406, 8.6, 16.737], [0.603, 1.452, 19.279], [0.547, 7.822, 22.904], [6.562, 0.449, 13.171], [2.29, 5.336, 21.147], [9.289, 9.12, 22.537], [2.584, 9.78, 18.55], [8.99, 6.836, 12.143], [0.54, 10.263, 22.962], [7.556, 5.2, 17.276], [3.931, 0.171, 17.359], [2.472, 4.117, 17.212], [2.287, 0.088, 21.143], [0.538, 1.204, 21.436], [2.288, 3.867, 22.539], [2.172, 6.582, 17.279], [5.791, 7.866, 20.947], [2.077, 10.195, 15.973], [7.575, 3.942, 18.829], [2.699, 2.336, 14.616], [5.93, 1.164, 14.782], [7.209, 9.57, 14.216], [5.038, 9.063, 15.61], [8.849, 3.48, 14.115], [5.536, 4.202, 15.238], [3.942, 4.957, 15.372], [7.374, 0.277, 15.534], [2.515, 3.826, 15.386], [7.799, 8.84, 17.992], [9.993, 3.085, 15.349], [8.254, 8.957, 13.06], [9.251, 0.975, 17.604], [7.832, 4.322, 13.902], [5.674, 2.762, 14.407], [5.698, 1.53, 17.195], [1.78, 0.861, 14.629], [0.252, 1.487, 15.5]]}, "structure_after_r2SCAN": {"cell_angstrom": [10.5, 10.5, 28.0], "elements": "O O O O O O Si O O O O Si O Si O O O O O O Si Si O O O Si O O Si Si O O Si O O O Si Si O O O Si O Si O Si O O O O O Si Si Si O O Si Si O Si O Si O Si O O O Si O O O Si O O O Hf O O O Hf Hf Hf O O O Hf Hf O O O O O O O O O O O Hf O O Hf O Hf O Hf O O Hf Hf O O Hf O O Hf Hf Hf O O O O O Hf Hf Hf O O O O O O Hf O O O Hf Hf O O Hf Hf O O O O O Al Al B O Al O O Al O Al O O B O O Al O", "tags": "10001101011011010100010001101011110100110100101110011000110110110010001012112222121121221212222111111221211221212112211222212111121221121112221211111111111111111111", "positions_angstrom": [[0.419, 5.425, 12.267], [0.661, 9.747, 8.007], [6.392, 0.08, 5.742], [7.056, 6.276, 7.632], [8.807, 0.828, 11.488], [6.646, 4.504, 9.627], [3.548, 4.322, 8.254], [1.679, 10.64, 12.901], [1.014, 5.761, 5.384], [1.82, 9.309, 10.545], [6.154, 7.624, 12.336], [2.032, 4.522, 5.683], [3.818, 6.499, 11.702], [6.435, 9.21, 9.738], [0.21, 8.219, 5.889], [8.834, 2.158, 9.323], [8.786, 9.761, 6.732], [3.606, 5.37, 9.452], [6.623, 9.384, 8.156], [3.448, 2.837, 8.901], [7.683, 5.137, 8.562], [4.67, 7.877, 11.652], [4.848, 4.446, 7.284], [6.923, 8.059, 5.806], [3.56, 4.6, 5.031], [10.314, 6.043, 9.305], [4.909, 4.149, 11.473], [0.083, 6.417, 7.795], [1.532, 10.275, 9.296], [8.781, 2.547, 7.756], [7.699, 8.446, 10.438], [2.417, 4.125, 11.496], [2.035, 9.27, 12.165], [3.637, 8.902, 12.394], [0.452, 0.403, 5.628], [10.458, 2.893, 11.462], [10.4, 6.648, 6.185], [6.131, 1.59, 6.309], [0.59, 4.675, 9.699], [5.892, 8.797, 14.811], [1.228, 3.154, 5.234], [0.829, 4.235, 11.245], [7.602, 1.926, 6.868], [0.953, 1.858, 6.195], [0.282, 7.189, 10.331], [5.069, 4.354, 5.678], [8.743, 5.84, 9.553], [5.066, 8.419, 10.154], [6.926, 2.553, 11.314], [2.431, 1.623, 6.804], [10.278, 2.245, 7.249], [9.823, 1.695, 10.546], [7.173, 1.013, 11.553], [3.51, 1.493, 7.996], [5.62, 2.829, 5.357], [5.017, 1.381, 7.463], [7.742, 7.991, 12.006], [6.475, 4.058, 11.185], [8.871, 6.285, 5.699], [3.665, 5.04, 11.039], [0.61, 0.968, 9.905], [7.275, 6.494, 6.04], [7.221, 4.918, 12.34], [0.059, 6.975, 11.93], [2.263, 4.556, 7.295], [8.531, 4.134, 7.624], [6.414, 0.187, 10.399], [10.399, 9.663, 6.561], [6.222, 5.468, 5.285], [3.064, 0.186, 8.806], [1.025, 8.047, 12.668], [7.186, 9.444, 6.621], [9.197, 6.775, 16.86], [3.915, 10.782, 22.547], [5.455, 10.338, 18.139], [9.168, 8.152, 18.384], [9.152, 3.136, 20.546], [7.411, 8.342, 22.502], [7.417, 10.785, 22.55], [5.662, 4.384, 22.13], [5.597, 3.31, 18.377], [7.414, 1.725, 21.024], [7.096, 5.308, 14.703], [9.177, 4.135, 16.516], [3.913, 3.09, 22.497], [0.646, 0.767, 17.026], [3.918, 6.97, 21.024], [9.164, 0.606, 20.736], [0.687, 4.718, 15.017], [3.912, 5.533, 22.555], [0.106, 9.383, 17.696], [2.158, 3.13, 20.544], [0.418, 5.529, 22.559], [9.159, 8.384, 20.544], [5.666, 0.607, 20.732], [7.316, 1.971, 18.911], [5.573, 4.518, 16.638], [5.821, 6.915, 16.905], [2.256, 3.373, 18.489], [7.404, 7.13, 18.91], [0.388, 4.435, 18.431], [5.667, 9.635, 22.122], [5.66, 3.133, 20.541], [3.924, 5.982, 17.049], [7.412, 5.534, 22.559], [9.183, 3.119, 18.386], [3.995, 4.657, 18.639], [0.408, 3.087, 22.5], [9.161, 4.384, 22.134], [5.754, 8.39, 18.308], [5.666, 5.854, 20.74], [3.956, 2.042, 18.888], [7.414, 6.973, 21.029], [3.893, 7.415, 18.752], [4.596, 10.778, 15.088], [2.168, 9.632, 22.122], [0.418, 6.967, 21.027], [7.198, 0.692, 17.284], [2.276, 2.089, 17.028], [2.174, 8.379, 20.537], [7.407, 3.091, 22.502], [3.921, 8.34, 22.495], [9.166, 5.857, 20.747], [1.992, 8.385, 18.356], [3.914, 1.721, 21.022], [0.472, 5.646, 16.856], [0.418, 7.128, 18.921], [4.181, 8.957, 16.509], [0.48, 1.948, 18.881], [0.423, 8.338, 22.494], [6.43, 0.623, 12.977], [2.166, 5.852, 20.737], [9.165, 9.636, 22.127], [2.41, 10.268, 18.246], [8.967, 6.962, 12.234], [0.416, 10.779, 22.553], [7.439, 5.646, 16.843], [3.768, 0.629, 17.048], [2.376, 4.562, 16.776], [2.162, 0.604, 20.733], [0.413, 1.719, 21.027], [2.164, 4.383, 22.13], [2.043, 7.017, 16.842], [5.667, 8.382, 20.537], [1.996, 10.595, 15.689], [7.453, 4.412, 18.404], [2.61, 2.665, 14.251], [5.823, 1.496, 14.538], [7.076, 9.828, 14.069], [4.858, 9.406, 15.396], [8.723, 3.77, 13.79], [5.429, 4.557, 14.837], [3.843, 5.326, 14.917], [7.273, 0.626, 15.27], [2.425, 4.189, 14.962], [7.675, 9.29, 17.642], [9.904, 3.43, 14.983], [8.199, 9.112, 13.06], [9.123, 1.441, 17.247], [7.732, 4.634, 13.586], [5.658, 3.087, 14.08], [5.587, 1.97, 16.794], [1.699, 1.187, 14.296], [0.16, 1.837, 15.134]]}, "run_times": ["melt and quench of 2 cells with the learned potential PET-MAD, 64 runs (164 atoms): 2,180 to 7,327 s each on 4 vCPUs (AMD EPYC, Intel Xeon).", "r²SCAN relaxation, 128 runs (164 atoms): 112 to 1,046 s each on 16 vCPUs (AMD EPYC, Intel Xeon).", "HSE06 single point, 4 runs (164 atoms): 366 to 703 s each on 16 vCPUs (AMD EPYC)."]}